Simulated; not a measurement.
{"formula": "RbPaOBr4", "space_group": "C2/m", "property": "one free layer's structure and bands, and the energy to peel it off the crystal", "method": {"name": "r²SCAN+rVV10, with HSE06 for the gap that is marked so", "program": "dft", "known_error": "In our tests its exfoliation energies lay within the wide scatter of measurements for three crystals and 35% under the one measurement for a fourth, the gaps of 11 monolayers were on average a fifth narrower than tunnelling spectra give on a substrate (which itself narrows them), and the ionisation energies of three dichalcogenides were within 0.15 eV of the usual values on a substrate, so that with the narrow gaps their affinities came out 0.4 to 0.6 eV too large, while wide-gap BN's ionisation energy was 1.5 eV too small. Those tests were all without HSE06."}, "notes": ["X lies along the layer's a, and Y along its b.", "The layer's other figures leave out spin–orbit coupling.", "The shortest contact between the crystal's layers is Br–Br.", "The layer was relaxed with about 14 Å of vacuum between its images, keeping its symmetry, and wasn't tested for distortions or unstable vibrations. Its cell is converged to about 0.3% by its stress, with any steps made between relaxations in fixed cells.", "The space group and the ground state are the bulk crystal's, as are the sizes of the errors in the later notes, though their warnings about the method hold for the layer too.", "The remaining notes are on the crystal's structure and ground state.", "Few compounds of Pa have been made, so a missing competing phase is likelier than usual.", "Where empty 5f levels set the gap, that in r²SCAN+rVV10 can be far narrower than a hybrid functional's, and we haven't tested it against measurement.", "With spin–orbit coupling a gap in r²SCAN+rVV10 is usually too narrow, so it needn't be nearer the real one than the gap without."], "caution": "Some of these results are doubtful; see the notes after them.", "values": {"exfoliation_energy_meV_per_Å2": 12.3, "exfoliation_energy_meV_per_atom": 60, "layer_band_gap_eV": 2.61, "layer_gap_is_direct": true, "layer_valence_top_at": "X", "layer_conduction_bottom_at": "X", "layer_band_gap_hse06_eV": 3.84, "layer_band_gap_with_spin_orbit_eV": 2.44, "layer_ionisation_energy_eV": 7.76, "layer_electron_affinity_eV": 5.14, "layer_magnetic_order": "none", "layer_thickness_between_outermost_nuclei_Å": 3.82, "layer_strain_when_freed_percent": {"least": -0.8, "greatest": -0.1}, "layer_spacing_in_the_crystal_Å": 6.38, "shortest_contact_between_layers_Å": 3.89}, "structure": {"free_layer": {"layer_group_in_its_standard_setting": "pmmm", "cell": {"a": 4.162, "b": 8.129, "gamma": 90.0}, "columns": ["element", "x", "y", "height_Å"], "atoms": [["Rb", 0.0, 0.0, 0.0], ["Pa", 0.5, 0.5, 0.0], ["O", 0.0, 0.5, 0.0], ["Br", 0.5, 0.2551, -1.912], ["Br", 0.5, 0.7449, -1.912], ["Br", 0.5, 0.2551, 1.912], ["Br", 0.5, 0.7449, 1.912]], "relaxed_in": "r²SCAN+rVV10"}, "bulk_crystal": {"cell": {"a": 13.424, "b": 4.164, "c": 8.195, "beta": 108.15}, "sites": [["Rb", "2a", 0, 0, 0], ["Pa", "2d", 0, 0.5, 0.5], ["O", "2c", 0, 0, 0.5], ["Br", "4i", 0.3496, 0, 0.1801], ["Br", "4i", 0.3533, 0, 0.672]], "relaxed_in": "r²SCAN+rVV10", "starting_structure": "a guess, made by putting other elements into another crystal's structure, and relaxing or resizing it with learned potentials"}}, "ground_state": {"method": "r²SCAN+rVV10", "program": "dft", "energy_above_hull_meV_per_atom": 0, "magnetic_order": "none"}, "notes_on_the_results": {"notes": ["Where the edges lie is less sure than the gap, since other valleys may come close.", "In HSE06, by the DFT code, at the same positions and without spin–orbit coupling, the layer's gap is 3.84 eV, direct or nearly so. Spin–orbit coupling, which is left out, may narrow this gap, as it does those of UO₃'s forms by 0.4 to 1.0 eV (Wei et al., 2025). Without it, HSE06's gaps for four of those are 0.3 to 1.3 eV wider than the measured ones. The crystal's gap in HSE06 is 3.76 eV.", "In the DFT code's r²SCAN+rVV10, the layer's gap is 2.44 eV with spin–orbit coupling and 2.61 eV without."]}, "run_times": {"this_property": ["r²SCAN+rVV10 single point, 6 runs (7 atoms): from 13 s (90 k-points) to 19 s (18 k-points, cell with vacuum) on 4 vCPUs (Intel Xeon), summing to 91 s.", "r²SCAN+rVV10 relaxation in a fixed cell, 4 runs (7 atoms, 18 k-points, cell with vacuum, 4 steps): 16 to 23 s each on 4 vCPUs (Intel Xeon), summing to 72 s.", "r²SCAN+rVV10 single point with band energies, 2 runs (7 atoms, bands at 45 k-points, cell with vacuum): 9 s (16 k-points) and 13 s (18 k-points) on 16 vCPUs (Intel Xeon).", "r²SCAN+rVV10 single point with band energies, 2 runs (7 atoms, bands at 31 k-points, cell with vacuum): 28 s (16 k-points) and 31 s (18 k-points) on 4 vCPUs (Intel Xeon).", "HSE06 single point with band energies (7 atoms, 24 k-points, bands at 2 k-points, cell with vacuum): 80 s on 32 vCPUs (Intel Xeon).", "HSE06 single point with band energies (7 atoms, 60 k-points, bands at 3 k-points): 53 s on 16 vCPUs (Intel Xeon).", "r²SCAN+rVV10+SOC single point with band energies, 2 runs (7 atoms, 12 k-points, cell with vacuum): 7 s (bands at 11 k-points) and 8 s (with a search for the band edges over many further k-points) on 16 vCPUs (Intel Xeon).", "Together these used 81 vCPU-minutes."]}}